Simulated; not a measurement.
{"formula": "TmCoSi2", "space_group": "Cmcm", "property": "Bader charges", "method": {"name": "r²SCAN, with Bader's analysis of the density", "program": "our DFT code", "known_error": "In our tests on ten compounds of lanthanides with 4f in the core, our DFT code's charge on the lanthanide was 0.03 to 0.08 e higher than VASP's, and no other element's differed by more."}, "notes": ["Sites are numbered by element in the order of the structure's list, and are given only where an element's atoms differ by 0.05 e or more.", "A Bader charge is not an oxidation state: in a salt it's usually smaller, and in an alloy it also counts how the atoms share the space.", "Our own script averages the atoms' charges, and gives any maximum of the density on a bond between two like atoms of a non-metal or metalloid to those atoms.", "Electrons between the atoms, as in an electride, count as an atom's unless the density has a maximum there.", "The remaining notes are on the crystal's structure and ground state.", "Tm is calculated as trivalent, with its 4f electrons held in the core, so their moment and levels are left out. Its PAW file is pslibrary's, regenerated with an added f projector that was set by agreement with VASP.", "r²SCAN puts the magnetic metals Cr, Fe and Co too low in energy beside many of their compounds, so one that has been made can seem unstable, most of all where that element is among its competing phases."], "values": {"mean_charges_e": {"Tm": 1.64, "Co": -1.1, "Si": -0.27}, "charges_of_unlike_sites_e": {"Si1": -0.68, "Si2": 0.14}, "mean_basin_volumes_Å3": {"Tm": 14.6, "Co": 14.7, "Si": 16.6}}, "structure": {"cell": {"a": 3.947, "b": 16.168, "c": 3.913}, "sites": [["Tm", "4c", 0, 0.109, 0.25], ["Co", "4c", 0, 0.3222, 0.25], ["Si", "4c", 0, 0.4575, 0.25], ["Si", "4c", 0, 0.7499, 0.25]], "relaxed_in": "r²SCAN", "starting_structure": "a calculated one from the Materials Project"}, "ground_state": {"method": "r²SCAN", "program": "our DFT code", "energy_above_hull_meV_per_atom": 6, "magnetic_order_without_4f_moments": "none"}, "run_times": {"this_property": ["Our DFT code, r²SCAN single point with Bader charges (8 atoms, 720 k-points): 41 s on 4 vCPUs (AMD EPYC)."]}}